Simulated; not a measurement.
{"formula": "Y5Ir4Si10", "space_group": "P4/mbm", "property": "Mössbauer parameters", "of": {"nucleus": "193Ir"}, "method": {"name": "r²SCAN", "program": "dft", "known_error": "These runs use's own PAW data, which differ from the ground state's."}, "notes": ["Spin–orbit coupling is left out, which can move the gradients at and beside Ir. In our tests it moved some heavy elements' by next to nothing, and Bi's in Bi₂Se₃ by over half."], "values": {"sites": {"Ir": {"isomer_shift_mm_per_s": 0.49, "quadrupole_splitting_mm_per_s": -1.29, "Vzz_1e21_V_per_m2": -7.97, "asymmetry": 0.57, "Vzz_axis": "at right angles to c"}}}, "structure": {"cell": {"a": 12.61, "c": 4.264}, "sites": [["Y", "2a", 0, 0, 0], ["Y", "4h", 0.1144, 0.6144, 0.5], ["Y", "4h", 0.3248, 0.8248, 0.5], ["Ir", "8i", 0.02, 0.2442, 0], ["Si", "4g", 0.4333, 0.9333, 0], ["Si", "8i", 0.1637, 0.7986, 0], ["Si", "8j", 0.0021, 0.1576, 0.5]], "relaxed_in": "r²SCAN", "starting_structure": "a calculated one from the Materials Project"}, "ground_state": {"method": "r²SCAN", "program": "dft", "energy_above_hull_meV_per_atom": 26, "magnetic_order": "none"}, "notes_on_the_results": {"notes": ["The parameters are for atoms at rest. Velocities are for the γ ray of 73 keV. The splitting has the sign of eQVzz, for the ground level's tabulated quadrupole moment Q of +751 mb (Stone, IAEA, INDC(NDS)-0833, 2021).", "By Löwdin's projections in the DFT code, Ir's d orbitals hold 8.09 electrons, and dxy + dx²−y² − (dxz + dyz)/2 − dz² is −0.03, with z along the axis of Vzz. These counts move charge from anions to cations, so they compare only between sites with like neighbours, and to about 0.03 electron. A positive imbalance makes Vzz more positive, but uneven p orbitals, which aren't counted, often outweigh it.", "The isomer shift is against Ir metal, from the density at the nucleus by a straight line that is fitted to the measured shifts of 7 sites. So few sites make the known error itself unsure, and five of them are complex ions, which we calculated in salts of our own choice."]}, "run_times": {"this_property": ["r²SCAN single point with electric field gradients (38 atoms, 144 k-points): 1.8 min on 4 vCPUs (Intel Xeon).", "r²SCAN single point with electric field gradients on a coarser k-mesh as a check (38 atoms, 80 k-points): 49 s on 4 vCPUs (Intel Xeon).", "r²SCAN single point (38 atoms, 126 k-points): 25 s on 16 vCPUs (AMD EPYC).", "Together these used 17 vCPU-minutes."]}}